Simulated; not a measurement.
{"material": "amorphous P₂O₅ on Si", "family": "amorphous insulators on silicon, germanium and other cubic channels", "design": {"channel": "Si", "host": "P", "guest": null, "share": 0.3, "nitrogen": 0}, "what": "one periodic stack of amorphous P₂O₅ and Si(001), with two interfaces", "formula": "O101P34Si88", "method": "A stack is periodic, with two abrupt interfaces on Si(001), and has no native oxide, interlayer, hydrogen or fixed charge. The insulator has just enough extra anions to take the electrons of the faces' cut bonds. The insulator was melted and quenched between the faces by the learned potential PET-MAD, with every mass set to 25 u, under restraints that keep the channel whole, its back bonds free of anions, the anions apart and the film unpolarised. Then r²SCAN relaxed it for up to about eight steps at one k-point, with the channel's inner planes held, and lined up the two sides by the potentials at their atoms. The insulator's edges are medians over 6 cells of the glass alone, which PET-MAD quenched and r²SCAN relaxed. They are from PBE0 with 1/ε∞ of exact exchange, in one snapshot of PET-MAD's zero-point and 300 K vibrations. The channel's edges are HSE06's at r²SCAN's lattice, with the valence edge raised as spin–orbit coupling raises r²SCAN's. The code is our DFT code, but for the channel's lattice and spin–orbit shift and the glass's ε∞, which are VASP's.", "check_against_measurements": {"summary": "This method failed its check, against internal photoemission from one group on 12 channels and photoemission from seven groups on silicon. Between channels, a change in the insulator's conduction edge over the channel's valence edge was 0.68 eV off (root mean square), where 0.5 was allowed and predicting no change gives 0.70. A change of insulator was 0.69 eV off for electrons, against 0.64, and 0.87 for holes, against 0.92. Without silica, both were about twice as far off as predicting no change. Against internal photoemission, the conduction edges of insulators other than silica lay 0.5 eV too low on silicon, on average, and 0.5 eV too high on germanium. Barriers for holes were 0.7 eV too high on average, and Al₂O₃'s and HfO₂'s on silicon 0.9 to 2.3 eV too high. Nine of the alloy channels weren't compared, SiGe among them. The channel's gap, which the barrier for electrons subtracts, is unchecked, as are the density, the permittivity and the bonds.", "properties": {}}, "caveats": ["The potential feels no long-range field, and it sets where the ions near the interface end up, and so the interface's dipole. Melting eight pairs again in r²SCAN moved their mean barriers by up to 0.7 eV, and the standard errors leave that out.", "A stack has a gap if r²SCAN gives it over 0.3 eV at its one k-point. The others are averaged in, and the mean is unsound if they are the majority.", "By our own rule, a cell is partly crystallised if its cations' strongest Bragg peak is over half a perfect crystal's. Glassy ones have 0.15 to 0.4 of it, and some lie between.", "The hybrid's gaps of these glasses can miss those of real films by about 2 eV either way. Silica's is 9.9 eV against a measured 8.9 (Afanas'ev and Stesmans, 2000)."], "this_stack": {"electron_barrier_ev": null, "hole_barrier_ev": null, "r2scan_gap_at_one_k_point_ev": 0.266}, "mean_of_all_stacks": {"electron_barrier_ev": null, "hole_barrier_ev": null, "percent_with_a_gap": 0.0}, "partly_crystallised": false, "strongest_bragg_peak_of_the_cations": 0.251, "mean_atom_of_the_channel_faces": {"bonds_to_insulator_anions": 2.312, "bonds_to_insulator_cations": 0.0, "bonds_along_the_face": 0.0, "share_with_under_four_bonds": 0.0}, "largest_force_left_ev_angstrom": 0.184, "quench_ps": 14.1, "structure_from_learned_potential": {"lattice_angstrom": [[10.88, 0.0, 0.0], [0.0, 10.88, 0.0], [0.0, 0.0, 36.015]], "sites_fractional": [["Si", 0.984, 0.9819, 0.3762], ["Si", 0.2571, 0.2809, 0.3755], ["Si", 0.0234, 0.5313, 0.3753], ["Si", 0.2399, 0.7282, 0.3757], ["Si", 0.4741, 0.0356, 0.3869], ["Si", 0.758, 0.2521, 0.3747], ["Si", 0.4923, 0.4491, 0.388], ["Si", 0.7848, 0.7757, 0.3751], ["Si", 0.1206, 0.3843, 0.3383], ["Si", 0.3627, 0.132, 0.3404], ["Si", 0.1305, 0.8754, 0.3403], ["Si", 0.3912, 0.6151, 0.3436], ["Si", 0.621, 0.3719, 0.3398], ["Si", 0.8791, 0.1227, 0.3387], ["Si", 0.6413, 0.8826, 0.3394], ["Si", 0.8765, 0.627, 0.3384], ["Si", 0.0012, 0.2517, 0.3021], ["Si", 0.2487, 0.0012, 0.3022], ["Si", 0.0029, 0.7529, 0.3016], ["Si", 0.2561, 0.5064, 0.3027], ["Si", 0.4975, 0.2473, 0.3023], ["Si", 0.7566, 0.0033, 0.2997], ["Si", 0.5015, 0.7524, 0.3047], ["Si", 0.7473, 0.4993, 0.3027], ["Si", 0.125, 0.125, 0.2643], ["Si", 0.375, 0.375, 0.2643], ["Si", 0.125, 0.625, 0.2643], ["Si", 0.375, 0.875, 0.2643], ["Si", 0.625, 0.125, 0.2643], ["Si", 0.875, 0.375, 0.2643], ["Si", 0.625, 0.625, 0.2643], ["Si", 0.875, 0.875, 0.2643], ["Si", 0.0, 0.0, 0.2266], ["Si", 0.25, 0.25, 0.2266], ["Si", 0.0, 0.5, 0.2266], ["Si", 0.25, 0.75, 0.2266], ["Si", 0.5, 0.0, 0.2266], ["Si", 0.75, 0.25, 0.2266], ["Si", 0.5, 0.5, 0.2266], ["Si", 0.75, 0.75, 0.2266], ["Si", 0.125, 0.375, 0.1888], ["Si", 0.375, 0.125, 0.1888], ["Si", 0.125, 0.875, 0.1888], ["Si", 0.375, 0.625, 0.1888], ["Si", 0.625, 0.375, 0.1888], ["Si", 0.875, 0.125, 0.1888], ["Si", 0.625, 0.875, 0.1888], ["Si", 0.875, 0.625, 0.1888], ["Si", 0.0, 0.25, 0.151], ["Si", 0.25, 0.0, 0.151], ["Si", 0.0, 0.75, 0.151], ["Si", 0.25, 0.5, 0.151], ["Si", 0.5, 0.25, 0.151], ["Si", 0.75, 0.0, 0.151], ["Si", 0.5, 0.75, 0.151], ["Si", 0.75, 0.5, 0.151], ["Si", 0.125, 0.125, 0.1133], ["Si", 0.375, 0.375, 0.1133], ["Si", 0.125, 0.625, 0.1133], ["Si", 0.375, 0.875, 0.1133], ["Si", 0.625, 0.125, 0.1133], ["Si", 0.875, 0.375, 0.1133], ["Si", 0.625, 0.625, 0.1133], ["Si", 0.875, 0.875, 0.1133], ["Si", 0.0056, 0.996, 0.0745], ["Si", 0.2455, 0.2527, 0.0749], ["Si", 0.9969, 0.5024, 0.0758], ["Si", 0.2573, 0.7497, 0.0741], ["Si", 0.5015, 0.9964, 0.0749], ["Si", 0.7417, 0.2563, 0.0766], ["Si", 0.5005, 0.4969, 0.0751], ["Si", 0.7525, 0.7557, 0.074], ["Si", 0.1102, 0.372, 0.037], ["Si", 0.3789, 0.1298, 0.0404], ["Si", 0.1517, 0.8913, 0.0359], ["Si", 0.3776, 0.6147, 0.035], ["Si", 0.6367, 0.3913, 0.0361], ["Si", 0.8827, 0.1415, 0.0453], ["Si", 0.626, 0.875, 0.0339], ["Si", 0.8848, 0.6359, 0.0371], ["Si", 0.9499, 0.2793, 0.0004], ["Si", 0.2743, 0.0398, 0.9884], ["Si", 0.0443, 0.7385, 0.0034], ["Si", 0.22, 0.5097, 0.0], ["Si", 0.5206, 0.2424, 0.0044], ["Si", 0.6741, 0.0063, 0.9821], ["Si", 0.5351, 0.7079, 0.9988], ["Si", 0.7716, 0.5222, 0.9938], ["O", 0.1803, 0.7469, 0.7822], ["O", 0.7843, 0.622, 0.756], ["O", 0.163, 0.1285, 0.5872], ["O", 0.6022, 0.4062, 0.7148], ["P", 0.9994, 0.4122, 0.7552], ["O", 0.6403, 0.7585, 0.5366], ["O", 0.2469, 0.0031, 0.4182], ["O", 0.8526, 0.386, 0.9906], ["O", 0.4192, 0.9016, 0.9045], ["O", 0.1314, 0.626, 0.9865], ["P", 0.8845, 0.1077, 0.9405], ["O", 0.6665, 0.9347, 0.7495], ["O", 0.1267, 0.0008, 0.7516], ["O", 0.0283, 0.0543, 0.414], ["P", 0.7351, 0.5217, 0.8476], ["O", 0.5542, 0.5776, 0.4127], ["P", 0.0896, 0.0441, 0.6086], ["O", 0.6581, 0.0963, 0.8258], ["P", 0.4696, 0.895, 0.9416], ["O", 0.6331, 0.6539, 0.4741], ["O", 0.9974, 0.8233, 0.9657], ["O", 0.621, 0.1428, 0.9884], ["P", 0.5288, 0.5697, 0.6358], ["O", 0.8921, 0.34, 0.7469], ["O", 0.9425, 0.4058, 0.9144], ["P", 0.7162, 0.882, 0.5236], ["O", 0.998, 0.9581, 0.5843], ["P", 0.9951, 0.7541, 0.881], ["O", 0.8811, 0.8214, 0.8767], ["O", 0.9799, 0.5092, 0.4196], ["O", 0.8583, 0.1374, 0.5805], ["O", 0.1849, 0.2192, 0.4111], ["P", 0.0668, 0.9084, 0.9387], ["O", 0.9013, 0.3328, 0.4619], ["O", 0.1353, 0.331, 0.6719], ["O", 0.348, 0.9296, 0.7537], ["O", 0.7332, 0.7179, 0.4156], ["O", 0.9129, 0.3141, 0.621], ["O", 0.4595, 0.0771, 0.7899], ["O", 0.9834, 0.5252, 0.7835], ["O", 0.7014, 0.1904, 0.4125], ["P", 0.7226, 0.6703, 0.5113], ["O", 0.2954, 0.1521, 0.7324], ["O", 0.6492, 0.9724, 0.5025], ["O", 0.2272, 0.6195, 0.6064], ["P", 0.8877, 0.5265, 0.9157], ["O", 0.3043, 0.2776, 0.9106], ["O", 0.777, 0.4152, 0.6682], ["O", 0.0757, 0.7272, 0.8455], ["O", 0.2455, 0.961, 0.6945], ["P", 0.2595, 0.0245, 0.7338], ["O", 0.607, 0.9418, 0.9463], ["P", 0.8691, 0.1752, 0.6239], ["O", 0.0611, 0.9303, 0.8135], ["O", 0.9359, 0.0989, 0.7819], ["O", 0.7775, 0.5553, 0.5217], ["O", 0.9806, 0.0089, 0.9233], ["P", 0.4016, 0.9435, 0.7955], ["O", 0.4585, 0.4231, 0.8622], ["O", 0.7583, 0.5014, 0.4387], ["O", 0.535, 0.2891, 0.7953], ["O", 0.9819, 0.502, 0.6553], ["O", 0.1298, 0.6307, 0.3826], ["O", 0.8067, 0.7875, 0.5004], ["P", 0.6691, 0.6099, 0.4347], ["P", 0.4358, 0.3459, 0.8241], ["P", 0.8797, 0.4148, 0.4313], ["P", 0.1575, 0.2914, 0.811], ["O", 0.9891, 0.628, 0.9021], ["O", 0.2648, 0.7726, 0.4194], ["P", 0.2659, 0.6337, 0.6445], ["O", 0.3089, 0.9372, 0.8242], ["O", 0.8201, 0.0227, 0.9708], ["O", 0.4734, 0.7632, 0.96], ["O", 0.0889, 0.3395, 0.8421], ["O", 0.8856, 0.8761, 0.3894], ["P", 0.6659, 0.8815, 0.7866], ["O", 0.4449, 0.2962, 0.9679], ["O", 0.2677, 0.7712, 0.6604], ["O", 0.6099, 0.596, 0.8445], ["O", 0.4457, 0.4877, 0.8039], ["O", 0.4386, 0.905, 0.407], ["P", 0.8761, 0.6247, 0.785], ["P", 0.5852, 0.2281, 0.4372], ["P", 0.4669, 0.5577, 0.8421], ["O", 0.453, 0.2119, 0.847], ["O", 0.1553, 0.1447, 0.8053], ["O", 0.5501, 0.358, 0.4221], ["P", 0.543, 0.1568, 0.8164], ["O", 0.6247, 0.5983, 0.6691], ["O", 0.7605, 0.1521, 0.6456], ["O", 0.8523, 0.3603, 0.3915], ["O", 0.2435, 0.1835, 0.9727], ["O", 0.1447, 0.1147, 0.4737], ["O", 0.6018, 0.9995, 0.3667], ["P", 0.0797, 0.7882, 0.805], ["O", 0.5553, 0.4247, 0.6424], ["O", 0.188, 0.5652, 0.6753], ["O", 0.513, 0.8552, 0.7978], ["O", 0.1178, 0.3448, 0.7712], ["O", 0.9476, 0.7512, 0.7886], ["O", 0.4849, 0.1383, 0.4198], ["O", 0.7728, 0.5533, 0.889], ["O", 0.1808, 0.9648, 0.9545], ["O", 0.5386, 0.625, 0.5995], ["O", 0.7885, 0.9232, 0.5596], ["O", 0.3996, 0.5918, 0.6561], ["P", 0.0946, 0.4546, 0.6798], ["O", 0.3533, 0.3874, 0.3894], ["P", 0.1663, 0.8711, 0.67], ["O", 0.8359, 0.577, 0.9526], ["O", 0.6426, 0.6113, 0.9872], ["O", 0.0494, 0.8272, 0.6836], ["P", 0.3298, 0.8891, 0.4381], ["O", 0.2555, 0.419, 0.9647], ["O", 0.0999, 0.8277, 0.9046], ["O", 0.7334, 0.3946, 0.8361], ["O", 0.9915, 0.1047, 0.6364], ["O", 0.6006, 0.2214, 0.4769], ["P", 0.9014, 0.0212, 0.5571], ["P", 0.1493, 0.1005, 0.434], ["O", 0.8061, 0.1619, 0.9128], ["P", 0.866, 0.4462, 0.6345], ["O", 0.4018, 0.9756, 0.9726], ["P", 0.0578, 0.051, 0.7876], ["O", 0.1621, 0.9468, 0.6319], ["O", 0.0569, 0.4864, 0.7212], ["O", 0.8174, 0.5246, 0.6057], ["O", 0.388, 0.656, 0.8545], ["O", 0.9349, 0.0428, 0.5189], ["P", 0.6404, 0.4521, 0.6792], ["O", 0.9751, 0.1901, 0.9635], ["P", 0.3112, 0.2921, 0.9505], ["O", 0.2996, 0.3212, 0.8095], ["O", 0.8292, 0.6106, 0.8267]]}, "structure_after_r2scan": {"lattice_angstrom": [[10.88, 0.0, 0.0], [0.0, 10.88, 0.0], [0.0, 0.0, 36.015]], "sites_fractional": [["Si", 0.9816, 0.9778, 0.3759], ["Si", 0.257, 0.2778, 0.3765], ["Si", 0.0248, 0.5278, 0.3751], ["Si", 0.238, 0.725, 0.3756], ["Si", 0.472, 0.0314, 0.387], ["Si", 0.7587, 0.2455, 0.3742], ["Si", 0.4897, 0.4472, 0.3872], ["Si", 0.7827, 0.7749, 0.3743], ["Si", 0.1209, 0.3797, 0.3387], ["Si", 0.3614, 0.1294, 0.3407], ["Si", 0.1299, 0.873, 0.3407], ["Si", 0.3897, 0.6117, 0.3443], ["Si", 0.6221, 0.3687, 0.3406], ["Si", 0.8781, 0.1174, 0.338], ["Si", 0.6394, 0.8792, 0.3386], ["Si", 0.8759, 0.6234, 0.3389], ["Si", 0.0001, 0.2498, 0.3019], ["Si", 0.2474, 0.9998, 0.302], ["Si", 0.0017, 0.7516, 0.3017], ["Si", 0.2549, 0.5044, 0.3027], ["Si", 0.4967, 0.246, 0.3026], ["Si", 0.7537, 0.001, 0.2991], ["Si", 0.4996, 0.7496, 0.3047], ["Si", 0.7461, 0.4976, 0.3027], ["Si", 0.125, 0.125, 0.2643], ["Si", 0.375, 0.375, 0.2643], ["Si", 0.125, 0.625, 0.2643], ["Si", 0.375, 0.875, 0.2643], ["Si", 0.625, 0.125, 0.2643], ["Si", 0.875, 0.375, 0.2643], ["Si", 0.625, 0.625, 0.2643], ["Si", 0.875, 0.875, 0.2643], ["Si", 0.0, 0.0, 0.2266], ["Si", 0.25, 0.25, 0.2266], ["Si", 0.0, 0.5, 0.2266], ["Si", 0.25, 0.75, 0.2266], ["Si", 0.5, 0.0, 0.2266], ["Si", 0.75, 0.25, 0.2266], ["Si", 0.5, 0.5, 0.2266], ["Si", 0.75, 0.75, 0.2266], ["Si", 0.125, 0.375, 0.1888], ["Si", 0.375, 0.125, 0.1888], ["Si", 0.125, 0.875, 0.1888], ["Si", 0.375, 0.625, 0.1888], ["Si", 0.625, 0.375, 0.1888], ["Si", 0.875, 0.125, 0.1888], ["Si", 0.625, 0.875, 0.1888], ["Si", 0.875, 0.625, 0.1888], ["Si", 0.0, 0.25, 0.151], ["Si", 0.25, 0.0, 0.151], ["Si", 0.0, 0.75, 0.151], ["Si", 0.25, 0.5, 0.151], ["Si", 0.5, 0.25, 0.151], ["Si", 0.75, 0.0, 0.151], ["Si", 0.5, 0.75, 0.151], ["Si", 0.75, 0.5, 0.151], ["Si", 0.125, 0.125, 0.1133], ["Si", 0.375, 0.375, 0.1133], ["Si", 0.125, 0.625, 0.1133], ["Si", 0.375, 0.875, 0.1133], ["Si", 0.625, 0.125, 0.1133], ["Si", 0.875, 0.375, 0.1133], ["Si", 0.625, 0.625, 0.1133], ["Si", 0.875, 0.875, 0.1133], ["Si", 0.0069, 0.9919, 0.0744], ["Si", 0.2458, 0.252, 0.0755], ["Si", 0.9958, 0.5024, 0.0758], ["Si", 0.2552, 0.7507, 0.0741], ["Si", 0.4989, 0.9978, 0.0756], ["Si", 0.7388, 0.2566, 0.0762], ["Si", 0.4993, 0.4974, 0.0752], ["Si", 0.7531, 0.7537, 0.0743], ["Si", 0.1103, 0.3697, 0.0382], ["Si", 0.3723, 0.1259, 0.0404], ["Si", 0.1479, 0.8879, 0.0343], ["Si", 0.3721, 0.6134, 0.0359], ["Si", 0.6301, 0.3876, 0.0354], ["Si", 0.8869, 0.1432, 0.0469], ["Si", 0.6203, 0.8715, 0.0363], ["Si", 0.8807, 0.632, 0.0364], ["Si", 0.9511, 0.2774, 0.0008], ["Si", 0.265, 0.0327, 0.9898], ["Si", 0.041, 0.7317, 0.0037], ["Si", 0.2185, 0.5051, 0.0007], ["Si", 0.5135, 0.2369, 0.0055], ["Si", 0.6682, 0.0006, 0.9857], ["Si", 0.5281, 0.708, 0.0011], ["Si", 0.7607, 0.5144, 0.9958], ["O", 0.1918, 0.6638, 0.7881], ["O", 0.805, 0.5766, 0.7499], ["O", 0.1707, 0.0951, 0.6057], ["O", 0.5852, 0.3655, 0.7206], ["P", 0.011, 0.3619, 0.758], ["O", 0.6617, 0.7341, 0.5383], ["O", 0.242, 0.9985, 0.4172], ["O", 0.8527, 0.3823, 0.992], ["O", 0.4213, 0.895, 0.9052], ["O", 0.1291, 0.6201, 0.9868], ["P", 0.8751, 0.1005, 0.9439], ["O", 0.6894, 0.9675, 0.7307], ["O", 0.1533, 0.9392, 0.7485], ["O", 0.0252, 0.0553, 0.4129], ["P", 0.7279, 0.4884, 0.8458], ["O", 0.5432, 0.5742, 0.4141], ["P", 0.0723, 0.0095, 0.6123], ["O", 0.6697, 0.0667, 0.8114], ["P", 0.4656, 0.8925, 0.9429], ["O", 0.639, 0.6453, 0.4735], ["O", 0.9916, 0.8127, 0.9655], ["O", 0.6185, 0.1385, 0.9919], ["P", 0.53, 0.5387, 0.6422], ["O", 0.9132, 0.2857, 0.744], ["O", 0.9373, 0.3993, 0.9148], ["P", 0.6892, 0.8794, 0.5285], ["O", 0.9975, 0.9622, 0.5768], ["P", 0.9849, 0.74, 0.8802], ["O", 0.8775, 0.8075, 0.8682], ["O", 0.9821, 0.5013, 0.4194], ["O", 0.843, 0.1278, 0.5847], ["O", 0.1857, 0.2175, 0.4127], ["P", 0.0565, 0.9012, 0.9383], ["O", 0.8871, 0.3387, 0.4637], ["O", 0.1465, 0.3015, 0.6733], ["O", 0.3768, 0.9026, 0.7372], ["O", 0.7204, 0.7211, 0.4142], ["O", 0.9098, 0.2744, 0.6332], ["O", 0.4604, 0.0482, 0.7818], ["O", 0.9762, 0.4666, 0.7876], ["O", 0.6995, 0.183, 0.4116], ["P", 0.7425, 0.6865, 0.5041], ["O", 0.2844, 0.1193, 0.7251], ["O", 0.5877, 0.9609, 0.5216], ["O", 0.2302, 0.5565, 0.6079], ["P", 0.8715, 0.5146, 0.916], ["O", 0.2973, 0.2713, 0.9114], ["O", 0.7689, 0.3784, 0.6778], ["O", 0.0739, 0.6873, 0.8491], ["O", 0.2348, 0.9334, 0.6845], ["P", 0.2664, 0.988, 0.7244], ["O", 0.6028, 0.9394, 0.9491], ["P", 0.8501, 0.142, 0.629], ["O", 0.0878, 0.8709, 0.8101], ["O", 0.9549, 0.0292, 0.7761], ["O", 0.8408, 0.5984, 0.5071], ["O", 0.9631, 0.9989, 0.9246], ["P", 0.4332, 0.9038, 0.7791], ["O", 0.4734, 0.3686, 0.8638], ["O", 0.7558, 0.5014, 0.4309], ["O", 0.5244, 0.2606, 0.7929], ["O", 0.9746, 0.4629, 0.6665], ["O", 0.1294, 0.6272, 0.3839], ["O", 0.7724, 0.8284, 0.4938], ["P", 0.6643, 0.6071, 0.4323], ["P", 0.4325, 0.2982, 0.8264], ["P", 0.878, 0.4112, 0.4305], ["P", 0.1549, 0.2252, 0.8149], ["O", 0.9656, 0.6273, 0.9064], ["O", 0.2643, 0.7695, 0.4191], ["P", 0.2641, 0.5907, 0.6452], ["O", 0.3475, 0.8619, 0.807], ["O", 0.817, 0.0185, 0.9765], ["O", 0.4656, 0.7623, 0.9623], ["O", 0.0726, 0.248, 0.8455], ["O", 0.8835, 0.8729, 0.3902], ["P", 0.7059, 0.8973, 0.7647], ["O", 0.4402, 0.2857, 0.9678], ["O", 0.2595, 0.7344, 0.6546], ["O", 0.598, 0.5528, 0.8414], ["O", 0.4157, 0.4439, 0.8092], ["O", 0.4367, 0.9029, 0.4082], ["P", 0.8803, 0.5771, 0.783], ["P", 0.5844, 0.2241, 0.4364], ["P", 0.4582, 0.5073, 0.8466], ["O", 0.4718, 0.1592, 0.8442], ["O", 0.1696, 0.0842, 0.8021], ["O", 0.5513, 0.3543, 0.4216], ["P", 0.5485, 0.1226, 0.8085], ["O", 0.6178, 0.5624, 0.6779], ["O", 0.7373, 0.1207, 0.6488], ["O", 0.8593, 0.3462, 0.3919], ["O", 0.2352, 0.1783, 0.9736], ["O", 0.14, 0.1041, 0.4735], ["O", 0.5991, 0.993, 0.3669], ["P", 0.092, 0.7258, 0.8065], ["O", 0.5543, 0.3928, 0.6477], ["O", 0.1834, 0.5378, 0.6781], ["O", 0.5601, 0.8408, 0.7765], ["O", 0.1246, 0.2971, 0.7773], ["O", 0.9607, 0.6976, 0.7881], ["O", 0.4821, 0.136, 0.4193], ["O", 0.7633, 0.5337, 0.8863], ["O", 0.1708, 0.9606, 0.9528], ["O", 0.5478, 0.6005, 0.6073], ["O", 0.7842, 0.9169, 0.5603], ["O", 0.3964, 0.5576, 0.6603], ["P", 0.1009, 0.42, 0.6847], ["O", 0.3514, 0.3842, 0.391], ["P", 0.1543, 0.8248, 0.6681], ["O", 0.8075, 0.5594, 0.9516], ["O", 0.6348, 0.6115, 0.9904], ["O", 0.0594, 0.7732, 0.6915], ["P", 0.3249, 0.8866, 0.4381], ["O", 0.2541, 0.4133, 0.9657], ["O", 0.0849, 0.8218, 0.9032], ["O", 0.736, 0.3592, 0.837], ["O", 0.9627, 0.0542, 0.6391], ["O", 0.6018, 0.2131, 0.476], ["P", 0.8847, 0.0252, 0.5559], ["P", 0.1467, 0.0962, 0.4336], ["O", 0.7876, 0.1545, 0.9187], ["P", 0.8613, 0.4071, 0.6447], ["O", 0.3939, 0.9753, 0.9722], ["P", 0.0785, 0.9876, 0.7833], ["O", 0.1078, 0.8806, 0.6298], ["O", 0.0803, 0.4437, 0.7278], ["O", 0.8143, 0.4835, 0.6152], ["O", 0.384, 0.5967, 0.8658], ["O", 0.9006, 0.0647, 0.5181], ["P", 0.631, 0.4149, 0.6862], ["O", 0.9712, 0.1835, 0.9645], ["P", 0.3053, 0.2844, 0.9513], ["O", 0.2932, 0.2625, 0.8201], ["O", 0.8134, 0.5784, 0.8221]]}, "definitions": "The barrier for holes is the channel's valence edge less the insulator's, and that for electrons is the insulator's conduction edge less the channel's. By our own rule, the glass's valence edge passes over one filled level for every 20 anions, which in oxides usually puts it 0.2 to 0.7 eV under the highest, and with nitrogen can put it further. Its conduction edge passes over up to as many empty levels that are spread over fewer than ten atoms.", "notes_on_the_results": {"why_null": "Most of this design's stacks have no gap, so charge can cross their interfaces and pin the line-up. The mean barriers are left null, as are those of each stack with no gap."}, "run_times": ["r²SCAN and HSE06 on the channel's crystal in our DFT code (8 atoms): 26 s on 16 vCPUs (Intel Xeon).", "melt, quench and vibrations of the glass with PET-MAD, 6 runs (112 atoms): 2,227 to 4,585 s each on 4 vCPUs (AMD EPYC).", "r²SCAN relaxation of the glass in our DFT code, 6 runs (112 atoms): 419 to 1,302 s each on 16 vCPUs (AMD EPYC, Intel Xeon).", "levels of the glass in our DFT code, once with HSE06 and twice with dielectric-dependent PBE0, 6 runs (112 atoms): 231 to 445 s each on 16 vCPUs (AMD EPYC, Intel Xeon).", "melt and quench of the insulator on the channel with PET-MAD, 10 runs (223 atoms): 737 to 2,651 s each on 16 vCPUs (AMD EPYC, Intel Xeon).", "r²SCAN relaxation of the stack in our DFT code, 10 runs (223 atoms): 183 to 403 s each on 16 vCPUs (AMD EPYC, Intel Xeon)."]}